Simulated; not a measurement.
{"formula": "BaSr2O3", "space_group": "P-3m1", "property": "quasiparticle band gap", "method": {"name": "G₀W₀ from r²SCAN, without phonons or spin–orbit coupling, but for the values that name the coupling", "program": "dft", "known_error": "In our tests on 25 oxides such as SnO₂, CaO and LaAlO₃, G₀W₀ from r²SCAN missed 12 measured band gaps by 0.4 eV on average, either way, and lay 0.3 above 13 edges of absorption."}, "notes": ["For the gap with spin–orbit coupling, each band edge is moved as the coupling moves it in r²SCAN.", "Excitons absorb light below this gap: by some tens of meV in a covalent semiconductor, by up to several tenths of an eV in an oxide, and by 1 to 4 eV where molecular ions or separate groups, such as NO₂⁻ or VO₄³⁻, hold them.", "The DFT code gives the quasiparticle levels, and our own scripts extrapolate them in plane waves and k-points and interpolate them onto a denser mesh of k-points."], "values": {"band_gap_eV": 4.84, "gap_type": "direct, or nearly so", "valence_top_at": "M", "conduction_bottom_at": "M", "least_direct_gap_eV": 4.84, "numerical_error_eV": 0.11, "quasiparticle_weight_at_valence_top": 0.75, "quasiparticle_weight_at_conduction_bottom": 0.84, "gap_between_the_same_states_in_r²SCAN_eV": 3.2, "gap_between_the_same_states_with_bare_exchange_eV": 12.3, "band_gap_with_spin_orbit_eV": 4.81, "least_direct_gap_with_spin_orbit_eV": 4.81}, "structure": {"cell": {"a": 3.731, "c": 9.195}, "sites": [["Ba", "1a", 0, 0, 0], ["Sr", "2d", "1/3", "2/3", 0.3404], ["O", "1b", 0, 0, 0.5], ["O", "2d", "1/3", "2/3", 0.8189]], "relaxed_in": "r²SCAN", "starting_structure": "a calculated one from the Open Quantum Materials Database"}, "ground_state": {"method": "r²SCAN", "program": "dft", "energy_above_hull_meV_per_atom": 20, "band_gap_eV": 3.18, "magnetic_order": "none"}, "notes_on_the_results": {"notes": ["Other k-points, in another valley or along a flat band, lie so near an edge in energy that whether the gap is direct is too close to tell. Taken at face value, the valence band is about as high at Γ as at M.", "On 72 k-points, with the screening and the empty bands cut off at 100 eV, G₀W₀'s gap is an unconverged 4.23 eV. Extrapolating the mesh, from 32 and 72 points, changes that by +0.01 eV. Extrapolating the basis, by runs with harder PAW files and cutoffs of up to 260 eV on a coarser mesh, and by a remainder that is fitted to higher cutoffs in small cells, changes it by +0.59 eV. The numerical error is about ±0.11 eV, mostly from the basis."]}, "run_times": {"this_property": ["G₀W₀@r²SCAN quasiparticle energies with their ground state, 6 runs (6 atoms): from 7 s (16 k-points, 276 bands, 100 eV screening cutoff) to 37 s (16 k-points, 1,079 bands, 260 eV screening cutoff) on 4 vCPUs (AMD EPYC), summing to 1.8 min.", "r²SCAN single point with band energies (6 atoms, 72 k-points, bands at 14 k-points): 6 s on 4 vCPUs (AMD EPYC).", "r²SCAN+SOC single point with band energies (6 atoms, 72 k-points, with a search for the band edges over many further k-points): 7 s on 16 vCPUs (AMD EPYC).", "Together these used 9.4 vCPU-minutes."]}}